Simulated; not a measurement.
{"formula": "Sc4PdAg2Ga", "space_group": "R-3m", "property": "electric field gradients and quadrupole couplings", "method": {"name": "r²SCAN", "program": "our DFT code", "known_error": "In our tests on 74 crystals, 83 quadrupole couplings of various elements lay typically 10% from the measured ones, and within 25% four times in five, though small ones can be far off."}, "notes": ["The gradients are for atoms at rest. Vzz is the tensor's principal value of largest size. A coupling is the size of eQVzz/h, for the isotope's tabulated quadrupole moment Q (Stone, IAEA, INDC(NDS)-0833, 2021). A site's number counts its element's sites in the structure's order.", "The gradient at Pd is what is left of large parts that cancel. In our repeats of gradients over 0.3 × 10²¹ V/m² that passed our other checks, our DFT code's and VASP's sizes differed by over a quarter at 3 of 36 sites of Pd and 12 of 55 of Pt."], "caution": "Some of these results are doubtful; see the notes after them.", "values": {"sites": {"Sc1": {"Vzz_1e21_V_per_m2": -0.46, "asymmetry": 0.0, "isotope": "45Sc", "quadrupole_coupling_size_MHz": 2.46, "highest_NQR_line_MHz": 0.527}, "Sc2": {"Vzz_1e21_V_per_m2": 0.27, "asymmetry": 0.0, "isotope": "45Sc", "quadrupole_coupling_size_MHz": 1.45, "highest_NQR_line_MHz": 0.31}, "Pd": {"Vzz_1e21_V_per_m2": -0.73, "asymmetry": 0.0, "isotope": "105Pd", "quadrupole_coupling_size_MHz": 11.7, "highest_NQR_line_MHz": 3.51}, "Ag": {"Vzz_1e21_V_per_m2": 0.09, "asymmetry": 0.0}, "Ga": {"Vzz_1e21_V_per_m2": -1.05, "asymmetry": 0.0, "Vzz_axis": "along c (towards a neighbouring Sc)", "isotope": "69Ga", "quadrupole_coupling_size_MHz": 4.32, "highest_NQR_line_MHz": 2.16}}}, "structure": {"cell": {"a": 4.763, "c": 23.342}, "sites": [["Sc", "6c", 0, 0, 0.1231], ["Sc", "6c", 0, 0, 0.3733], ["Pd", "3a", 0, 0, 0], ["Ag", "6c", 0, 0, 0.2479], ["Ga", "3b", 0, 0, 0.5]], "relaxed_in": "r²SCAN", "starting_structure": "a calculated one from the Alexandria database"}, "ground_state": {"method": "r²SCAN", "program": "our DFT code", "energy_above_hull_meV_per_atom": 14, "magnetic_order": "none"}, "notes_on_the_results": {"notes": ["By Löwdin's projections, Ga's p orbital along the axis of Vzz holds 1.04 electrons, and the two across it 1.02 each on average. These counts move charge from anions to cations, so they compare only between sites with like neighbours, and to about 0.03 electron. In our tests an imbalance of under 0.2 electron followed the gradient poorly.", "At Sc1, Sc2, Pd and Ag, a coarser mesh of k-points may change the gradient by up to a quarter, or by 0.04 × 10²¹ V/m² where it is small."]}, "run_times": {"this_property": ["Our DFT code, r²SCAN single point with electric field gradients, 2 runs (8 atoms): 9 s (1,323 k-points) and 16 s (2,916 k-points) on 16 vCPUs (AMD EPYC).", "Our DFT code, r²SCAN single point (8 atoms, 784 k-points): 27 s on 4 vCPUs (AMD EPYC).", "Together these used 8.5 vCPU-minutes."]}}